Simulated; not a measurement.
{"formula": "SrCaZr2O6", "space_group": "Cmmm", "property": "relaxed structure and formation energy", "method": {"name": "r²SCAN", "program": "dft", "known_error": "On oxides and halides in our tests, it missed measured formation enthalpies by 0.07 eV per atom and volumes by 1% on average. Its competing phases and elements may have used any of our builds. Put on one zero, their energies agreed within 0.13 meV per atom in nine of ten, but about one magnetic run in fifty ended in another state."}, "notes": ["A learned potential took the relaxation's first steps, and DFT finished it. No distortion of lower symmetry was looked for, except any that an order of spins or orbitals brings, so the crystal may be unstable against one.", "The hull is built from a list of measured and predicted phases of these elements, in the same method. Most of those were relaxed by a learned potential and then loosely by DFT, which in a few left the potential's cell as it was.", "In our tests the cohesive energies of 22 transition metals missed by 0.4 eV per atom on average, and a compound carries its elements' errors in proportion.", "A label such as O1 counts that element's sites, in the structure's order.", "The formation energy is relative to fcc Sr (ferromagnetic in r²SCAN, unlike the real metal; the moments lower that metal by about 8 meV per Sr atom), fcc Ca, ω-Zr (lower in r²SCAN than its usual form) and O₂ molecules.", "Our list of phases has no other structure of this formula, so none was compared.", "The gap in r²SCAN is typically 20 to 30% too narrow, by our tests."], "structure": {"cell": {"a": 8.048, "b": 8.118, "c": 4.16}, "sites": [["Sr", "2a", 0, 0, 0], ["Ca", "2b", 0.5, 0, 0], ["Zr", "4f", 0.25, 0.25, 0.5], ["O", "4e", 0.25, 0.25, 0], ["O", "4h", 0.3187, 0, 0.5], ["O", "4j", 0, 0.1853, 0.5]], "relaxed_in": "r²SCAN", "before_relaxation": {"source": "a calculated one from the Alexandria database", "space_group": "Cmmm", "cell": {"a": 8.141, "b": 8.21, "c": 4.205}, "sites": [["Sr", "2a", 0, 0, 0], ["Ca", "2b", 0.5, 0, 0], ["Zr", "4f", 0.25, 0.25, 0.5], ["O", "4e", 0.25, 0.25, 0], ["O", "4h", 0.3201, 0, 0.5], ["O", "4j", 0, 0.184, 0.5]]}}, "values": {"formation_energy_eV_per_atom": -3.538, "energy_above_hull_meV_per_atom": 56, "cohesive_energy_eV_per_atom": 6.77, "band_gap_eV": 3.84, "gap_is_direct": false, "least_direct_gap_eV": 3.92, "density_g_per_cm3": 4.96, "volume_Å3_per_atom": 13.59, "magnetic_order": "none", "dimensions_of_bonding": 3, "is_polar": false, "nearest_neighbours_Å": {"Zr–O": 2.08, "Ca–O": 2.54, "Sr–O": 2.57}, "neighbours": {"Sr": "12 O (4 at 2.57, 4 at 2.86 and 4 at 3.30 Å)", "Ca": "8 O (4 at 2.54 and 4 at 2.86 Å) [distorted CaO₈ cube; 4 more O at 3.29 Å]", "Zr": "6 O (4 at 2.08 and 2 at 2.10 Å) [ZrO₆ octahedron]", "O1": "2 Zr at 2.08 Å (180° apart), 2 Sr at 2.86 Å and 2 Ca at 2.86 Å", "O2": "2 Zr at 2.10 Å (150° apart), 2 Ca at 2.54 Å and 2 Sr at 3.30 Å", "O3": "2 Zr at 2.08 Å (151° apart) and 2 Sr at 2.57 Å"}, "shortest_distances_of_other_pairs_Å": {"Sr–Zr": 3.53, "Ca–Zr": 3.53}, "lowest_mixture_of_other_formulas": [{"formula": "CaZrO3", "space_group": "Pnma", "share_of_atoms": 0.5, "formation_energy_eV_per_atom": -3.595, "structure_is_from": "the Materials Project"}, {"formula": "SrZrO3", "space_group": "Pnma", "share_of_atoms": 0.5, "formation_energy_eV_per_atom": -3.592, "structure_is_from": "the Materials Project"}], "energy_above_that_mixture_meV_per_atom": 56}, "notes_on_the_results": {"notes": ["Through its 12 O, Sr shares faces with 2 Sr, 2 Ca and 8 Zr, edges with 2 Ca, and corners with 4 Sr and 4 Ca. Through its 8 O, Ca shares faces with 2 Sr, edges with 2 Sr, 2 Ca and 8 Zr, and corners with 4 Sr and 4 Ca. Through its 6 O, Zr shares faces with 4 Sr, edges with 4 Ca, and corners with 6 Zr (Zr–O–Zr 150 to 180°).", "No moments survive from a start with parallel spins.", "The band gap is indirect, from the zone-boundary point k = (0, 0, 0.5) to Γ. The least direct gap lies at Γ. Here k is in the reciprocal axes of the conventional cell."]}, "run_times": {"relaxation_and_ground_state": ["The learned potential PET-MAD, first guess at the structure, which DFT may not use (10 atoms): 18 s on 4 vCPUs (Intel Xeon).", "r²SCAN single point, 2 runs (10 atoms): 9 s (64 k-points, spin-polarised) and 11 s (300 k-points) on 4 vCPUs (AMD EPYC).", "r²SCAN relaxation (10 atoms, 64 k-points, 4 steps): 12 s on 4 vCPUs (AMD EPYC).", "r²SCAN single point with band energies, 2 runs (10 atoms, 64 k-points): 9 s (bands at 22 k-points) and 12 s (bands at 94 k-points) on 4 vCPUs (AMD EPYC).", "Together these used 4.7 vCPU-minutes."]}}